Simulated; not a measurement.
{"formula": "Cu3B7O13Cl", "space_group": "F-43c", "property": "altermagnetism and spin splitting", "method": {"name": "r²SCAN+U (U = 3 eV on Cu)", "program": "dft", "known_error": "Its classing of a given order agreed with a second analysis for all 137 antiferromagnets in our tests, and r²SCAN overstated the largest splitting by 40% in the one metal that we set against photoemission (Yang et al., arXiv:2405.12575)."}, "notes": ["In the calculated order, spins are opposed in half of the Cu–Cu pairs at 4.22 Å and in all at 5.97 Å. The real crystal's pattern can be another.", "The remaining notes are on the crystal's structure and ground state.", "In our tests on ten oxides and oxychlorides of divalent Cu, the gap in r²SCAN with a U missed measured ones by 0.4 eV on average, and was from 1.0 too narrow to 0.4 too wide.", "r²SCAN+U can choose the wrong magnetic order, or give one to a crystal that really has none."], "caution": "The crystal's structure or ground state is in some doubt; see the notes after the results.", "values": {"is_altermagnet": true, "largest_spin_moment_within_a_sphere_μB": 0.77, "wave_type": "g", "mean_splitting_in_the_top_1_eV_of_filled_states_eV": 0.004, "mean_splitting_in_the_bottom_1_eV_of_empty_states_eV": 0.0, "largest_splitting_in_those_filled_states_eV": 0.044, "is_clearly_below_other_sorts_of_order": true, "best_other_order_less_best_altermagnet_meV_per_magnetic_atom": 1.7}, "structure": {"cell": {"a": 11.93}, "sites": [["Cu", "24c", 0, 0.25, 0.25], ["B", "24d", 0.25, 0, 0], ["B", "32e", 0.0811, 0.0811, 0.0811], ["O", "8a", 0, 0, 0], ["O", "96h", 0.0174, 0.0994, 0.1804], ["Cl", "8b", 0.25, 0.25, 0.25]], "relaxed_in": "r²SCAN+U (U = 3 eV on Cu)", "starting_structure": "a calculated one from the Materials Cloud three-dimensional crystals database, as copied in the data set Massive Atomic Diversity"}, "ground_state": {"method": "r²SCAN+U", "program": "dft", "energy_above_hull_meV_per_atom": 0, "magnetic_order": "antiferromagnetic"}, "notes_on_the_results": {"notes": ["It is an altermagnet, of g-wave type. No translation or inversion takes one spin's atoms to the other's, but a glide reflection does. So the two spins' bands are split, with a sign that changes across four surfaces through Γ. Of the orders that were searched, the best that isn't an altermagnet lies 1.8 meV per Cu higher. That compares the best order of each sort on the structure and k-points of the search's rougher runs, and so leaves out what each gains by relaxing. An order that alternates from cell to cell is no altermagnet. For each of the 3 distinct ways to double the cell, the one that is most like this order was also run, with no atom moved from this order's own relaxed structure. The lowest of those, which alternates across the (100) planes, lies 1.7 meV per Cu higher. The energy that is given for the best other order counts the lowest of the doubled cells too.", "The splittings leave out spin–orbit coupling, and are between each band and the same band of the other spin at its k-point. A mean splitting is over a mesh of 251 k-points that is skewed to keep off the planes where symmetry allows no splitting. The largest splitting found in the top 1 eV of the filled states is 0.044 eV, between −0.95 and −0.91 eV from the valence top, at a point near k = (0.62, 0.37, 0.07). Bands are paired in order of energy, which understates a splitting where they cross. Here k is in the reciprocal axes of the conventional cell.", "The remaining notes are on the crystal's structure and ground state.", "In rougher runs, whose k-points may differ, another magnetic order lies only 1.8 meV per Cu above the one that is given, and has a gap in r²SCAN+U that is about 0.4 eV narrower."]}, "run_times": {"this_property": ["r²SCAN+U single point with band energies (48 atoms, 5×5×5 k-mesh, bands at 125 k-points, spin-polarised): 2.6 min on 16 vCPUs (AMD EPYC).", "r²SCAN+U single point, 4 runs (spin-polarised): from 29 s (48 atoms, 4×4×4 k-mesh) to 2.7 min (96 atoms, 32 k-points) on 16 vCPUs (AMD EPYC), summing to 7.3 min.", "Together these used 2.6 vCPU-hours."]}}